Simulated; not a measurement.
{"formula": "Sb4O5Br2", "space_group": "P2_1/c", "property": "Seebeck coefficient against doping and temperature", "of": {"carriers": "electrons"}, "method": {"name": "Boltzmann equation at a constant relaxation time, on HSE06's bands with spin–orbit coupling, as our own script fitted them to its levels and r²SCAN's", "program": "The DFT code and BoltzTraP2 26.3.1", "known_error": "In our only tests with gaps over 1 eV in r²SCAN, on three oxides and TiCoSb, whose gaps reach 2.2 eV, it fell short of all 14 measured coefficients, typically by a third. Our checks add no k-points between the lines that a note describes, so a value can occasionally be off by several times what they show, above all where many bands cross near an edge, as in a supercell."}, "notes": ["Each mass is that of one parabolic band with as many electrons and the same conductivity or Seebeck coefficient.", "The values without an axis are for grains of all orientations side by side. In so low a symmetry the axes are the conductivity's principal ones, which are found anew at each doping and temperature.", "While one sign of carrier conducts, the coefficient depends on how the relaxation time changes with energy, and not on its length. The second set of values has scattering in proportion to the density of states, which in doped crystals missed measurements by more, nearly always falling short, and sometimes had the wrong sign.", "Doping only moves the Fermi level in the static crystal's bands, which is crude at 10²¹ per cm³. Phonon drag and polarons are left out, and whether the crystal can be so doped or so heated isn't calculated.", "The remaining notes are on the crystal's structure and ground state.", "The gap in r²SCAN is typically 20 to 30% too narrow, by our tests.", "With spin–orbit coupling a gap in r²SCAN is usually too narrow, so it needn't be nearer the real one than the gap without."], "caution": "Some of these results are doubtful; see the notes after them.", "structure": {"cell": {"a": 6.728, "b": 5.199, "c": 13.48, "beta": 98.48}, "sites": [["Sb", "4e", 0.171, 0.2236, 0.5551], ["Sb", "4e", 0.1942, 0.6103, 0.7993], ["O", "2a", 0, 0, 0], ["O", "4e", 0.0677, 0.0064, 0.4187], ["O", "4e", 0.067, 0.1643, 0.2093], ["Br", "4e", 0.484, 0.2089, 0.8824]], "relaxed_in": "r²SCAN", "starting_structure": "a measured one from the Crystallography Open Database"}, "values": {"net_doping_per_cm3": [1e+18, 1e+19, 1e+20, 1e+21], "seebeck_coefficient_microvolt_per_K": {"300 K": [-464, -272, -118, -48], "600 K": [-588, -391, -212, -94], "900 K": [-666, -468, -279, -127]}, "seebeck_coefficient_with_scattering_by_density_of_states_microvolt_per_K": {"300 K": [-398, -206, -54, -9], "600 K": [-498, -302, -124, -26], "900 K": [-566, -369, -181, -48]}, "seebeck_coefficient_by_axis_microvolt_per_K": {"best conducting": {"300 K": [-468, -276, -121, -44], "600 K": [-590, -394, -213, -88], "900 K": [-663, -466, -276, -119]}, "second": {"300 K": [-460, -268, -119, -51], "600 K": [-591, -396, -219, -97], "900 K": [-672, -474, -286, -129]}, "third": {"300 K": [-464, -270, -105, -50], "600 K": [-569, -373, -192, null], "900 K": [-656, -458, -272, null]}}, "conductivity_over_relaxation_time_1e18_per_ohm_m_s": {"300 K": [0.036, 0.35, 3.0, 22], "600 K": [0.029, 0.29, 2.7, 21], "900 K": [0.024, 0.24, 2.3, 19]}, "conductivity_over_relaxation_time_by_axis_1e18_per_ohm_m_s": {"best conducting": {"300 K": [0.05, 0.49, 4.3, 32], "600 K": [0.042, 0.41, 3.9, 30], "900 K": [0.035, 0.35, 3.4, 27]}, "second": {"300 K": [0.041, 0.39, 3.3, 27], "600 K": [0.033, 0.32, 3.0, 26], "900 K": [0.028, 0.28, 2.7, 24]}, "third": {"300 K": [0.016, 0.16, 1.4, 6.0], "600 K": [0.012, 0.12, 1.1, 6.7], "900 K": [0.0096, 0.095, 0.89, null]}}, "fermi_level_above_the_conduction_band_bottom_eV": {"300 K": [-0.07, -0.01, 0.08, 0.28], "600 K": [-0.22, -0.09, 0.04, 0.26], "900 K": [-0.39, -0.21, -0.02, 0.23]}, "conductivity_mass_in_electron_masses": {"300 K": [0.79, 0.81, 0.94, 1.3], "600 K": [0.98, 0.99, 1.1, 1.4], "900 K": [1.2, 1.2, 1.2, 1.5]}, "seebeck_mass_in_electron_masses": {"300 K": [0.8, 0.81, 0.95, 1.6], "600 K": [1.0, 1.0, 1.2, 1.7], "900 K": [1.3, 1.3, 1.3, 1.6]}, "highest_power_factor_over_relaxation_time_1e10_W_per_m_K2_s": {"300 K": 5.0, "600 K": 18, "900 K": 31}, "doping_at_that_power_factor_per_cm3": {"300 K": 5e+20, "600 K": 1e+21, "900 K": 9e+20}, "seebeck_coefficient_at_that_power_factor_microvolt_per_K": {"300 K": -63, "600 K": -94, "900 K": -133}, "with_a_coefficient_of_at_least_100_microvolt_per_K": {"highest_power_factor_over_relaxation_time_1e10_W_per_m_K2_s": {"300 K": 4.3, "600 K": 18}, "doping_at_that_power_factor_per_cm3": {"300 K": 1e+20, "600 K": 9e+20}, "seebeck_coefficient_at_that_power_factor_microvolt_per_K": {"300 K": -101, "600 K": -100}}, "gap_of_these_bands_eV": 3.12}, "ground_state": {"method": "r²SCAN", "program": "dft", "energy_above_hull_meV_per_atom": 0, "magnetic_order": "none"}, "notes_on_the_results": {"notes": ["The bands are r²SCAN's, corrected by a fit to HSE06's own levels at 35 k-points. Near the edges the fit misses a point that is left out of it by about 2 meV, on average.", "The bands have a gap of 3.12 eV, against a gap of 2.58 eV in r²SCAN with spin–orbit coupling.", "The sums count the calculated bands' states within 1.2 eV of the band edges, with BoltzTraP2's limit on the Fermi function's argument (fd._FD_XMAX) set to 60. For the second set, our script finds the mean squared velocity at each energy in bins of 0.005 meV, on up to eight randomly shifted k-meshes.", "BoltzTraP2 interpolated the bands from 1,831 k-points that symmetry leaves distinct, and misses further points near the edges by about 3 meV. The crystal's lattice planes lie up to 13.3 Å apart, so each k-point near a band edge was put on a line of 16 across the zone, at right angles to those planes. As a check, the sums were repeated with lines of half as many, and with a Fourier series that is smoother from one line to the next, each time with other random shifts. That changes the given tables of Seebeck coefficients and conductivities by 5% or less, with a coefficient's size taken as at least 86 μV/K and at most 500. Any that it changes by over 5%, or doesn't give, is null, as is an axis's coefficient wherever its conductivity is. So is any mass or power factor that rests on one, or itself changes by over 10%, or whose best doping isn't settled.", "The highest power factor is sought among the dopings of 10¹⁷ to 10²¹ per cm³ that give the coefficient the carriers' own sign, and leave the Fermi level within 0.5 eV of the gap. At 600 K it is still rising at one of those limits. At 300 and 600 K its coefficient is under 100 μV/K in size, so the carriers' own conduction of heat would leave a poor thermoelectric."]}, "run_times": {"this_property": ["r²SCAN+SOC single point with band energies, 8 runs (22 atoms, 24 k-points): from 15 s (bands at 1 k-point) to 93 s (bands at 50 k-points) on 16 vCPUs, summing to 7.7 min.", "Gaussian-process model of a hybrid's correction to the bands, 3 runs: 1 to 2 s each on 4 vCPUs (AMD EPYC), summing to 4 s.", "HSE06+SOC single point with band energies, 4 runs (22 atoms, 8 k-points, light settings): from 1.8 min (bands at 6 k-points) to 3.7 min (bands at 9 k-points) on 32 vCPUs, summing to 12 min.", "r²SCAN+SOC single point with band energies, 23 runs (22 atoms, 24 k-points): from 49 s (bands at 72 k-points) to 4.5 min (bands at 71 k-points) on 16 vCPUs (Intel Xeon), summing to 44 min.", "BoltzTraP2, band interpolation and Boltzmann transport, 3 runs (22 atoms, 12 bands): from 27 s (923 irreducible k-points) to 66 s (1,831 irreducible k-points) on 4 vCPUs (AMD EPYC), summing to 2.2 min.", "Together these used 20 vCPU-hours."]}}